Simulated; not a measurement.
{"title": "A matched pair for the selective deposition of Ni: Ni(dmap)₂, with no inhibitor, on Cu(111) and on SiOCH", "precursor": "Ni(dmap)₂ [bis(1-dimethylamino-2-propoxo)nickel]", "co-reactant": "H₂ [hydrogen]", "series": ["Selective deposition: each precursor, with no inhibitor, on two surfaces. The first is bare Cu(111), and the second is methylated amorphous SiO₂ (a model of SiOCH), with 2.8 Si–CH₃ and 1.4 OH per nm²"], "method": "Plane-wave PAW DFT, on periodic slabs. Learned potentials quenched any glass and proposed the poses and paths, and r²SCAN+rVV10 refined the lowest, so it gives the structures, bond lengths and charges. The other functionals' energies are single points on those structures, with hybrids only where the slab has a gap. A lower pose or path may exist, and only a few sorts of first reaction were searched.", "known_errors": "Such calculations failed our test of whether they predict a measured selectivity. A kinetic rule, which we fixed beforehand, turned their energies into a call of growth on one surface, on the other, or with no selectivity. It was right for 22 of 50 published cases (44%), where always saying “no selectivity” is right for 25. Of the 25 selective cases it got 6 and had 3 backwards, and it called 9 of the other 25 selective. Where all the functionals agreed it was right for 19 of 38. On 24 further cases it got 11, as does that same guess. This tests the slabs, the energies and that rule together, and says nothing of any one energy's accuracy. The simpler comparisons of rates that are given here weren't tested themselves, and neither they nor the methods' agreement should be read as a forecast of whether or where a film grows. Each surface is one small, ideal patch, which is taken to stay as it is. A rate is that of the most reactive site that was found, however scarce, so a face with few such sites can seem as reactive as one with many. Steps, grain boundaries, dirt, later reactions, the precursor's decomposition in the gas and the growth of nuclei are left out, so a ratio of first steps' rates isn't a film's selectivity. This method's transition states missed our check against measurements: r²SCAN+rVV10 put 18 of 19, mostly of small molecules on silicon and metals, lower against the gas than experiments do, and was off by 0.38 eV on average (76% of their mean size, or 3.7 decades in a rate at 250 °C), and rev-vdW-DF2 by 0.30 eV (59%). A second check judged r²SCAN+rVV10's mean errors by pass marks that we fixed beforehand. Its measurements are mostly of small molecules, and its desorptions mostly of weakly bound ones, near 200 K. The 55 free-energy barriers to desorption from metals were 22% off, mostly too high, which passes, but is no better than guessing one value for all (rev-vdW-DF2 was 30% off, mostly too low, and misses). Without Au and Ag r²SCAN+rVV10's error is 32%, which would miss. The 31 on bare oxides and graphite were 18% off, which passes (rev-vdW-DF2 was 29% off, and misses). The 20 prefactors of desorption were 1.5 decades off, mostly too high, which only just passes, but is no better than guessing one value for all. The 16 free-energy barriers to a first reaction on metals were 26% off, mostly too low, which misses (rev-vdW-DF2 was 26% off, mostly too low, and misses). The 14 free-energy barriers to a layer's decomposition on metals were 51% off, mostly too high, which misses, and is no better than guessing one value for all (rev-vdW-DF2 was 50% off, and misses). The worst was four times too high, in a perfect layer that left its fragments no free site, and 3 more layers gave no value. The 10 chances that a precursor reacts at a collision were 4.2 decades off, too high in 8, which misses, and is no better than guessing one value for all (rev-vdW-DF2 was 4.0 decades off, too high in 8, and misses). About half of those references are our estimates from the dose that saturates a face, whereas the calculation is for its best site. The 12 chances that H₂ or CH₄ reacts at a collision with a metal were 1.6 decades off, too high in 12, which passes (rev-vdW-DF2 was 1.0 decades off, too high in 10, and passes). The 43 full layers' densities were 27% off, which misses. On metals the outcome was right for 42 of 43 molecules that react on heating, and 18 of 27 that leave whole, which misses. Another 5 of its slowest cases hadn't ended. No rate was checked for a precursor of Mo, Ru or Hf, on a native oxide, or for any precursor on a layer. The SiOCH slab may not be in its lowest form. ", "definitions": "Energies are electronic ones, in eV, with no zero-point term. A binding energy, a top and a reaction energy count from the surface and the molecule apart, and are negative where they lie lower. A reaction's top is its highest saddle, or what stands in for one, and its products may lie higher still. Its barrier is that top above the whole molecule's bound state, as it's given. No barrier was searched between that state and the gas or a path's start, so the desorption barrier is taken as the binding's size. A reaction's values are those of the site where its path was followed, and its product may lie lower at another. A table of the fastest reaction's rates takes each method's own fastest at each temperature. A star marks what is bound to the surface, and ·H a molecule or ligand that has taken up a hydrogen.", "rates": {"about": "Rates are by transition-state theory, from each named method's energies on r²SCAN+rVV10's structures, with a value for each temperature. The spread is the range of the methods' logarithms. rev-vdW-DF2 and optB88-vdW are close kin, so their agreement shows little. Gases are ideal, with their translation, rigid rotation, symmetry number and spin. Calculated vibrations are r²SCAN+rVV10's harmonic ones, of the whole molecule and of the surface's light atoms that it engages. A small imaginary one counts as real, and any under 50 cm⁻¹ is raised to that. Every site is taken to cover 0.2 nm², to match the calculated one, to ignore its neighbours and to trap each molecule that strikes it while it's empty. Desorption follows from that by detailed balance. “At once” marks a constant over kT/h, about 10¹³ s⁻¹, where this theory fails and no spread is given. A reaction's rate is how fast an unreacted site is converted for good, if that were its only reaction. A product can fall back until its by-product leaves, or until a further step uses it up, which is assumed to take a second. Only the time that a site spends unreacted is counted, so a rate can exceed that step's. An H atom that splits off an arriving molecule on a metal is assumed not to return. The rate includes the wait for a molecule, so it can't exceed the collisions, and methods that all reach that limit may still differ on the barrier. Tunnelling, other conformers and a weakly bound molecule's free gliding are left out, so the spread isn't the whole error. These are single steps on an ideal face, and not rates of growth.", "celsius": [150, 250, 350], "pressures_Pa": {"precursor": 10, "co-reactant": 100}}, "surfaces": {"Cu(111)": {"is": "bare Cu(111)", "work_function_eV": {"r²SCAN+rVV10": 4.94}}, "SiOCH": {"is": "methylated amorphous SiO₂ (a model of SiOCH), with 2.8 Si–CH₃ and 1.4 OH per nm²", "note": "This is one patch of 1.5 nm² of one glass, whose sites differ from each other and from other patches'. It has strained small rings, and hollows about 5 Å deep. Its methyls are all on top, where a real low-k film also has them inside, and often pores.", "slab's_band_edges_from_the_vacuum_eV": {"r²SCAN+rVV10": {"highest_filled": -7.73, "lowest_empty": -1.43}, "HSE06-D3(BJ)": {"highest_filled": -8.57, "lowest_empty": -1.24}}}}, "precursor_on_the_clean_surfaces": {"Cu(111)": {"cell": "1.48 nm², 108 atoms before the gas, 3×3 k-points and 540 eV", "doubts": ["Some of these results are doubtful; see the notes after them."], "whole_molecule": {"held_by": "2 bonds between its O and the face's Cu and 2 bonds between its Ni and the face's Cu", "shortest_distances_Å": {"its O to the face's Cu": 2.04, "its Ni to the face's Cu": 2.64}, "its_most_stretched_bond": "Ni–N, by 14%", "bader_charge_of_the_bound_molecule_e": -0.16, "binding_energy_eV": {"r²SCAN+rVV10": -2.16, "rev-vdW-DF2": -1.36, "optB88-vdW": -1.63, "spread": "0.80 eV (37%)"}, "vibrations": "calculated", "desorption": {"log10_prefactor_per_second_at_250_C": 17.6, "log10_rate_constant_per_second": {"r²SCAN+rVV10": [-7.7, -2.8, 0.4], "rev-vdW-DF2": [1.8, 4.8, 6.9], "optB88-vdW": [-1.4, 2.3, 4.7], "spread": [9.5, 7.6, 6.5]}}}, "fastest_reaction_by_r²SCAN+rVV10_at_250_C": {"equation": "Ni(dmap)₂ → C₁₀H₂₃N₂NiO₂* + H*, by C–H scission", "doubts": ["Some of these results are doubtful; see the notes after them."], "sort": "scission of one of its C–H bonds", "lengths_at_its_top_Å": {"C–H, parting": 1.78}, "bader_charge_of_the_gas's_atoms_at_its_end_e": -0.08, "barrier_eV": {"rev-vdW-DF2": 0.72, "optB88-vdW": 0.8}, "top_eV": {"rev-vdW-DF2": -0.64, "optB88-vdW": -0.83}, "reaction_energy_eV": {"r²SCAN+rVV10": -1.57, "rev-vdW-DF2": -0.86, "optB88-vdW": -1.08, "spread": "0.71 eV (45%)"}, "vibrations": "calculated", "log10_prefactor_per_second_at_250_C": 14.0, "notes_on_the_results": {"doubts": ["By r²SCAN+rVV10 at 250 °C its H could return within a second, so its rate holds only if that H is carried off."]}}, "log10_rate_of_the_fastest_reaction_per_site_per_second": {"r²SCAN+rVV10": [4.1, 4.1], "rev-vdW-DF2": [4.2, 4.2, 4.1], "optB88-vdW": [4.2, 4.2, 4.1]}, "other_reactions": [{"equation": "Ni(dmap)₂ → Ni(dmap)* + dmap*", "doubts": ["Some of these results are doubtful; see the notes after them."], "r²SCAN+rVV10": {"reaction_energy_eV": -2.28}, "notes_on_the_results": {"doubts": ["At 250 °C its product mostly falls back.", "One of its bonds parts where no saddle was located, so its saddle is that of another stage.", "Its reaction energy is that of a lower form of the product, to which no way was calculated."]}}], "notes_on_the_results": {"doubts": ["The lowest pose, at -2.20 eV in r²SCAN+rVV10, has one of the molecule's own bonds open. It isn't taken as the bound molecule, as a reaction's path opens such a bond on its way. That can be easy, and a molecule that settles in that pose is held more firmly, and may face higher barriers, than is given."]}}, "SiOCH": {"cell": "1.45 nm², 109 atoms before the gas, 1×1 k-points and 540 eV", "whole_molecule": {"held_by": "1 hydrogen bond between its O and the face's H", "shortest_distances_Å": {"its O to the face's H": 1.43}, "bader_charge_of_the_bound_molecule_e": 0.09, "binding_energy_eV": {"r²SCAN+rVV10": -1.31, "rev-vdW-DF2": -1.2, "optB88-vdW": -1.56, "HSE06-D3(BJ)": -1.45, "ωB97M-V": -1.37, "spread": "0.36 eV (27%)"}, "vibrations": "calculated", "desorption": {"log10_prefactor_per_second_at_250_C": 18.8, "log10_rate_constant_per_second": {"r²SCAN+rVV10": [4.2, 7.0, 8.9], "rev-vdW-DF2": [5.5, 8.0, 9.7], "optB88-vdW": [1.2, 4.6, 6.8], "HSE06-D3(BJ)": [2.6, 5.7, 7.8], "ωB97M-V": [3.4, 6.4, 8.4], "spread": [4.3, 3.4]}}}, "fastest_reaction_by_r²SCAN+rVV10_at_250_C": {"equation": "O–H* + Ni(dmap)₂ → O–Ni(dmap)* + Hdmap", "doubts": ["Some of these results are doubtful; see the notes after them."], "sort": "exchange of its dmap with the face's O–H", "lengths_at_its_top_Å": {"O–H, parting": 1.17, "H–O, forming": 1.24, "Ni–O, forming": 2.69}, "barrier_eV": {"r²SCAN+rVV10": 0.42, "rev-vdW-DF2": 0.87, "optB88-vdW": 0.8, "HSE06-D3(BJ)": 0.25, "ωB97M-V": 0.31, "spread": "0.62 eV (148%)"}, "top_eV": {"r²SCAN+rVV10": -0.89, "rev-vdW-DF2": -0.34, "optB88-vdW": -0.76, "HSE06-D3(BJ)": -1.2, "ωB97M-V": -1.06, "spread": "0.86 eV (97%)"}, "reaction_energy_with_the_by_product_in_the_gas_eV": {"r²SCAN+rVV10": 0.22, "rev-vdW-DF2": 0.55, "optB88-vdW": 0.33, "HSE06-D3(BJ)": -0.22, "ωB97M-V": 0.02, "spread": "0.77 eV (350%)"}, "desorption_barrier_of_the_by_product_eV": {"r²SCAN+rVV10": 1.36, "rev-vdW-DF2": 0.99, "optB88-vdW": 1.23, "HSE06-D3(BJ)": 1.24, "ωB97M-V": 1.49, "spread": "0.50 eV (37%)"}, "vibrations": "calculated", "log10_prefactor_per_second_at_250_C": 14.0, "notes_on_the_results": {"doubts": ["Another proposed path, which might be lower, came to nothing in DFT.", "The total spin changes on its way, and that crossing wasn't calculated."]}}, "log10_rate_of_the_fastest_reaction_per_site_per_second": {"r²SCAN+rVV10": [3.0, 3.6, 3.8], "rev-vdW-DF2": [-0.6, 0.6, 1.3], "optB88-vdW": [-1.0, 2.6, 3.2], "HSE06-D3(BJ)": [4.2, 4.2, 4.1], "ωB97M-V": [4.1, 4.1, 4.1], "spread": [5.2, 3.6, 2.8]}}}, "co_reactant_on_the_clean_surface": {"Cu(111)": {"cell": "0.88 nm², 64 atoms before the gas, 4×4 k-points and 510 eV", "whole_molecule": {"held_by": "no bond or hydrogen bond, going by distances", "shortest_distances_Å": {"its H to the face's Cu": 2.99}, "bader_charge_of_the_bound_molecule_e": -0.01, "binding_energy_eV": {"r²SCAN+rVV10": -0.04, "rev-vdW-DF2": -0.04, "optB88-vdW": -0.06, "spread": "0.02 eV"}, "vibrations": "calculated", "desorption": {"log10_prefactor_per_second_at_250_C": 11.4, "log10_rate_constant_per_second": {"r²SCAN+rVV10": [11.9, 11.8, 11.7], "rev-vdW-DF2": [12.0, 11.9, 11.8], "optB88-vdW": [11.8, 11.7, 11.6], "spread": [0.2, 0.2, 0.2]}}}, "fastest_reaction_by_r²SCAN+rVV10_at_250_C": {"equation": "H₂ → H* + H*", "doubts": ["Some of these results are doubtful; see the notes after them."], "sort": "scission of its H–H bond", "lengths_at_its_top_Å": {"H–H, parting": 0.91}, "bader_charge_of_the_gas's_atoms_at_its_end_e": -0.6, "barrier_eV": {"r²SCAN+rVV10": 0.37, "rev-vdW-DF2": 0.57, "optB88-vdW": 0.68, "spread": "0.31 eV (84%)"}, "top_eV": {"r²SCAN+rVV10": 0.33, "rev-vdW-DF2": 0.53, "optB88-vdW": 0.62, "spread": "0.29 eV (88%)"}, "reaction_energy_eV": {"r²SCAN+rVV10": -0.73, "rev-vdW-DF2": -0.38, "optB88-vdW": -0.28, "spread": "0.45 eV (62%)"}, "vibrations": "calculated", "log10_prefactor_per_second_at_250_C": 9.6, "notes_on_the_results": {"doubts": ["By r²SCAN+rVV10 at 250 °C its H could return within a second, so its rate holds only if that H is carried off.", "Its reaction energy is that of a lower form of the product, to which no way was calculated."]}}, "log10_rate_of_the_fastest_reaction_per_site_per_second": {"r²SCAN+rVV10": [0.7, 1.4, 1.8], "rev-vdW-DF2": [-1.7, -0.6, 0.2], "optB88-vdW": [-2.8, -1.5, -0.6], "spread": [3.5, 2.4]}}}, "comparison": {"about": "These are calculated steps on ideal slabs, and no forecast of whether or where a film grows, even where the methods agree. A rule that we built on such steps called 22 of 50 published cases of selective deposition rightly (44%), where always saying “no selectivity” gets 25. What follows comes from the same states as the rates above. The precursor's uptake is how often an empty site gains it for at least a second. Where the bound molecule stays that long, every collision is assumed to count, less any that a calculated saddle before that state turns back. Otherwise it's the collisions times the chance of its likeliest reaction that leaves its central atom there. It has a range where a product can fall back or carry that atom off, or where the whole molecule, if it ignored its neighbours, would fill most sites but leaves within a second, as the further step that uses that state up takes a second or no time. Where r²SCAN+rVV10 has a by-product leave within that second, its calculated exit is the further step, and gives no range.", "log10_of_the_precursor's_uptake_on_Cu(111)_over_that_on_SiOCH": {"r²SCAN+rVV10": [0.9, 0.5, 0.3], "rev-vdW-DF2": [4.8, 3.5, 2.8], "optB88-vdW": ["0.0 to 2.2", 1.4, 0.9], "spread": [4.8, 3.0, 2.5]}, "at_250_C": "By r²SCAN+rVV10, on Cu(111) the precursor binds by 2.2 eV and stays, and is assumed to be taken up at every collision, which is an upper limit, as any barrier on its way in is left out. On SiOCH the precursor is taken up by reacting (O–H* + Ni(dmap)₂ → O–Ni(dmap)* + Hdmap), at about 10^4 s⁻¹. Its calculated uptake is within tenfold on the two by r²SCAN+rVV10, but at least tenfold faster on Cu(111) by rev-vdW-DF2 and optB88-vdW. It's over 1 s⁻¹ on both by all 3 methods."}, "run_times": {"about": "Measured hours of all the calculations that this pair draws on, most of which other records share. A card is a GPU.", "programs": ["dft", "dft", "PET-MAD-S 1.6.0", "dft-python", "simple-dftd3 1.7"], "r²SCAN+rVV10": {"core_hours": 7124.29}, "rev-vdW-DF2": {"core_hours": 195.95}, "optB88-vdW": {"core_hours": 170.91}, "HSE06-D3(BJ)": {"core_hours": 41.12}, "ωB97M-V": {"core_hours": 53.3, "card_hours": 0.01}, "searches, and other runs": {"core_hours": 279.69, "card_hours": 0.05}}}